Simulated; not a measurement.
{"material": "amorphous Sn₈₀Ge₂₀ oxide", "nominal_atomic_percent": {"Ge": 6.67, "O": 66.67, "Sn": 26.67}, "how_its_cells_were_made": "The learned potential PET-MAD-S 1.6 cooled 6 melts of about 102 atoms (starting temperature 3300 to 3800 K) at 72 to 84 K/ps, with its pressure corrected to DFT's, to 45% of their starting temperature, and then to 300 K in a few ps. VASP, in r²SCAN+rVV10 without spin, then relaxed each glass's atoms and volume at 0 K. Springs kept the hot anions from pairing. So fast a quench leaves more disorder than a real glass has, and the composition may really crystallise or unmix.", "cell": "Number 4 of 6. One cell's values scatter about the glass's.", "atoms_in_the_cell": {"Ge": 7, "O": 68, "Sn": 27}, "structure": {"method": "A learned potential's quench, last relaxed in r²SCAN+rVV10 by our DFT code.", "cubic_cell_side_angstrom": 10.888, "positions_angstrom": {"Ge": [[5.92, 8.34, 0.17], [7.67, 1.56, 3.72], [4.51, 9.87, 5.15], [5.46, 3.8, 6.72], [3.08, 6.42, 4.99], [4.78, 10.01, 8.58], [10.44, 9.91, 10.76]], "O": [[3.79, 4.37, 7.04], [8.3, 9.52, 3.33], [2.94, 3.95, 2.17], [10.4, 7.78, 4.0], [3.91, 0.68, 5.11], [3.28, 9.16, 8.65], [9.41, 6.65, 1.52], [10.35, 4.18, 4.23], [6.95, 0.84, 8.85], [0.54, 2.2, 2.24], [2.23, 5.53, 10.63], [1.47, 7.82, 1.23], [6.0, 9.23, 9.48], [4.08, 0.64, 9.23], [1.96, 1.68, 10.77], [3.54, 1.53, 2.03], [7.94, 6.83, 7.97], [6.14, 4.62, 2.36], [1.97, 4.97, 4.97], [6.25, 7.44, 1.92], [1.19, 10.49, 7.39], [2.75, 6.84, 6.71], [8.26, 9.81, 6.62], [7.87, 6.19, 3.65], [5.08, 3.51, 4.89], [0.48, 2.16, 5.89], [6.78, 4.73, 10.81], [1.78, 7.36, 9.12], [5.71, 8.58, 5.06], [4.65, 6.15, 4.38], [0.6, 5.45, 2.29], [10.11, 5.86, 9.59], [0.18, 10.08, 1.63], [4.81, 6.46, 8.76], [8.86, 2.92, 9.98], [7.77, 3.18, 4.52], [8.22, 1.66, 1.97], [3.82, 3.56, 9.7], [2.63, 1.73, 7.22], [8.68, 4.11, 1.63], [6.67, 0.54, 4.8], [10.26, 8.14, 10.54], [0.35, 9.95, 4.93], [8.62, 1.67, 7.08], [10.72, 7.98, 7.16], [4.85, 10.05, 3.21], [9.26, 1.06, 4.46], [3.26, 10.23, 0.76], [4.3, 7.73, 0.27], [2.37, 2.5, 4.47], [0.33, 3.84, 0.02], [9.85, 0.73, 0.04], [9.7, 4.24, 7.09], [5.31, 10.23, 6.93], [2.89, 9.45, 5.79], [6.41, 9.83, 1.13], [6.59, 5.06, 6.26], [6.23, 3.92, 8.43], [2.08, 10.56, 3.36], [7.22, 7.21, 10.54], [1.21, 10.1, 10.05], [5.73, 1.84, 0.22], [2.44, 7.57, 3.88], [1.43, 4.43, 8.12], [5.49, 2.05, 7.06], [5.96, 1.81, 2.77], [0.04, 1.91, 8.69], [9.39, 9.95, 9.19]], "Sn": [[2.48, 3.63, 0.28], [1.79, 0.43, 5.54], [6.98, 0.51, 6.78], [4.23, 2.15, 3.81], [5.34, 2.24, 9.16], [1.07, 8.77, 3.16], [9.87, 2.58, 0.96], [4.96, 0.25, 1.43], [0.31, 6.3, 0.4], [1.75, 8.51, 7.35], [6.48, 8.86, 3.25], [10.43, 3.97, 8.9], [1.81, 0.86, 8.87], [3.03, 5.66, 8.66], [6.87, 3.12, 1.26], [1.31, 3.86, 3.32], [9.3, 9.89, 4.98], [6.33, 5.06, 4.3], [9.85, 5.99, 3.41], [1.75, 0.56, 1.6], [7.53, 5.98, 1.36], [6.63, 5.82, 9.03], [2.03, 3.47, 6.44], [9.5, 2.88, 5.67], [9.02, 1.09, 9.02], [9.49, 7.78, 8.67], [2.63, 8.56, 10.6]]}}, "density": {"method": "The volume that VASP's r²SCAN+rVV10 gave after the learned potential's quench.", "known_error": "It was 4% from the measured density (root mean square) in 45 oxide glasses and dense films.", "g_per_cm3": 6.18}, "thermal_conductivity": {"method": "Calculated by the harmonic theory of Allen and Feldman, in r²SCAN+rVV10 without spin, by our plane-wave PAW DFT code. That relaxed the cell's atoms again at its volume, to 0.003 eV/Å, and found its force constants by perturbation theory, at 500 eV and Γ. They were interpolated to 4×4×4 wavevectors, with the long-ranged forces of the Born charges. A mode's diffusivity sums its couplings to the others by the heat flux, and we gave that sum's delta function a Gaussian's standard deviation of 1.1 meV, which is four spacings of the lower half of the modes. The modes have Bose–Einstein statistics, and the structure is frozen at every temperature. Anharmonicity, the long free paths of sound waves, any electrons' heat and a film's interfaces are left out.", "known_error": "It usually reads low, and it failed its check on films. For about 55 bulk oxide glasses at room temperature, it gave a median 0.8 of the measured value, and 0.65 to 1.1 for eight in ten. About a quarter of those were measured as diffusivities, which we multiplied by our own heat capacities. For 19 oxide and nitride films the median was 0.8 too, but that range was 0.5 to 1.6, and it predicted the changes between one laboratory's films no better than assuming none. In–Zn and In–Ga–Zn oxides read 0.45 to 0.75, and no oxide of Hf or Zr could be checked. Other temperatures are nearly unchecked, and the cold values can be much lower still, as Si₃N₄'s was at 100 K.", "at_300_k_w_per_m_k": 0.747, "along_x_y_and_z_at_300_k_w_per_m_k": [0.693, 0.758, 0.789], "by_temperature_w_per_m_k": {"100 K": 0.399, "150 K": 0.533, "200 K": 0.629, "250 K": 0.698, "300 K": 0.747, "400 K": 0.808, "500 K": 0.843, "600 K": 0.863}}, "dielectric_response": {"method": "Perturbation theory in r²SCAN+rVV10 by our DFT code, on a shifted 2×2×2 mesh, with the ions' part from the harmonic modes at Γ. One soft mode can dominate that part in a cell.", "known_error": "These weren't themselves checked against measurements. In 356 oxide cells both constants were a median 2% above those of a method in VASP, whose static constant erred by about 25% against measured oxides. That one was 1.6 to 1.8 times too high for five of nine films with much La or Zr, and only 0.4 to 0.6 of the four highest measured constants, those of Nb₂O₅, SrTa₂O₆, LaLuO₃ and a bismuth borate.", "electronic_dielectric_constant": 4.11, "static_dielectric_constant": 14.1, "mean_born_charges_e": {"Ge": 3.67, "O": -2.02, "Sn": 4.12}}, "run_times": ["r²SCAN+rVV10 relaxation, perturbation theory with a field and Allen–Feldman sums in our DFT code (102 atoms): 686 s on 16 vCPUs (AMD EPYC)."]}